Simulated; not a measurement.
{"formula": "Mg8PtAg2", "space_group": "C2/m", "property": "orbital make-up of the electronic states", "method": {"name": "r²SCAN, with Löwdin's projections of the states", "program": "our DFT code", "known_error": "In our tests on 61 crystals, our DFT code and VASP agreed within 0.05 eV on a centre and 1 point on a share nine times in ten, but another choice of orbitals often changes a share by 10 to 60% of itself, and typically moves a centre by 0.1 eV, or by 0.3 for an early metal's d and 0.7 for a metal's p."}, "notes": ["Our DFT code projects the states on free atoms' orbitals, made orthogonal by Löwdin's method, and our own script averages over energy, so counts and shares are approximate.", "A shell's centre is the mean energy of the middle 80% of its filled states, over all its element's atoms, and its marks are the means around their 10% and 90% points. Its count includes its share of the bonds, so a formally empty shell has one too.", "Energies are from the Fermi level, and states are counted down to −12 eV. A shell may have gaps between its marks, so its centre is a mean and needn't be a level. Weight in a distant band can pull a mark far out, and the centre too.", "Densities of states are of both spins, and are converged to about 5%, except beside narrow peaks and in dips. Those at the Fermi level are averaged over about 0.1 eV, so beside a steep edge they take in its tail.", "These states are calculated without spin–orbit coupling, which would split Pt 5d."], "caution": "Some of these results are doubtful; see the notes after them.", "structure": {"cell": {"a": 15.223, "b": 4.64, "c": 6.606, "beta": 112.73}, "sites": [["Mg", "4i", 0.1075, 0, 0.4272], ["Mg", "4i", 0.1604, 0, 0.9253], ["Mg", "4i", 0.3174, 0, 0.756], ["Mg", "4i", 0.4807, 0, 0.221], ["Pt", "2a", 0, 0, 0], ["Ag", "4i", 0.3175, 0, 0.3273]], "relaxed_in": "r²SCAN", "starting_structure": "a calculated one from the Alexandria database"}, "values": {"filled_shells": {"Pt 5d": {"electrons_per_atom": 9.5, "centre_eV": -3.4, "lower_mark_eV": -4.0, "upper_mark_eV": -2.4}, "Ag 4d": {"electrons_per_atom": 9.9, "centre_eV": -5.47, "lower_mark_eV": -5.8, "upper_mark_eV": -5.1}}, "states_at_the_fermi_level_per_eV_per_atom": 0.33, "mean_states_per_eV_per_atom_in_ranges_from_the_fermi_level": {"−1.5 to 0 eV": 0.34, "−0.3 to 0 eV": 0.34, "0 to 0.3 eV": 0.32, "0 to 1.5 eV": 0.29}, "shares_at_the_fermi_level_percent": {"Pt 5d": 4, "Ag 4d": 1, "the rest": 94}, "states_at_the_fermi_level_per_eV_per_atom_of_its_element": {"Pt 5d": 0.16, "Ag 4d": 0.021}}, "ground_state": {"method": "r²SCAN", "program": "our DFT code", "energy_above_hull_meV_per_atom": 39, "magnetic_order": "none"}, "notes_on_the_results": {"notes": ["Within 1.5 eV of the Fermi level the density of states, per eV and atom and averaged over about 0.1 eV, is highest (0.35) at −1.45 eV. Within 1.5 eV of the Fermi level it is lowest (0.26) at +1.35 eV.", "The rest of the states lies in shells that aren't named, such as most elements' outer s, or in no orbital, as between the atoms. At the Fermi level it is so large that the named shells are a poor description. Most metals' empty p shells aren't projected on, so their neighbours' counts and shares take in part of that weight."]}, "run_times": {"this_property": ["Our DFT code, r²SCAN single point with density of states (11 atoms, 384 k-points, 2,475-point k-mesh for the density of states): 49 s on 16 vCPUs (AMD EPYC)."]}}